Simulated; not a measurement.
{"formula": "Cs2AgSbCl6", "space_group": "Fm-3m", "property": "relaxed structure and ground state", "method": {"name": "MS2", "program": "VASP 6.6.1", "in_general": "The crystal is relaxed with density functional theory in VASP, a plane-wave PAW code, using MS2, a meta-GGA functional, with spin. DFT starts from a learned potential's guess (PET-MAD or PET-OMat) where that lies near the starting structure, and from the starting structure too where the guess goes far. A few collinear magnetic orders are tried wherever a moment survives, and the relaxation keeps the starting symmetry unless such an order lowers it. All this is at 0 K, for perfectly ordered crystals, without zero-point energy, spin–orbit coupling, a Hubbard U or long-range dispersion forces. VASP gives the energies, forces and stresses, and our own optimiser moves the atoms and the cell, with the stress corrected for the finite cutoff. In our tests, runs on one structure settled in states up to 0.17 eV per atom apart, and volumes were up to 8% too small."}, "structure": {"cell": {"a": 10.718}, "sites": [["Cs", "8c", 0.25, 0.25, 0.25], ["Ag", "4a", 0, 0, 0], ["Sb", "4b", 0.5, 0.5, 0.5], ["Cl", "24e", 0.252, 0, 0]], "relaxed_in": "MS2", "starting_structure": "a measured one from the Crystallography Open Database", "before_relaxation": {"space_group": "Fm-3m", "cell": {"a": 10.664}, "sites": [["Cs", "8c", 0.25, 0.25, 0.25], ["Ag", "4a", 0, 0, 0], ["Sb", "4b", 0.5, 0.5, 0.5], ["Cl", "24e", 0.2537, 0, 0]]}}, "values": {"volume_Å3_per_atom": 30.78, "density_g_per_cm3": 3.82, "formation_energy_eV_per_atom": -1.383, "band_gap_eV": 1.52, "least_direct_gap_eV": 2.55, "magnetic_order": "none"}, "measured": ["Measured at 213 K: a = 10.664 Å (Tran et al., Materials Horizons, 2017; COD 1546185). The relaxed volume is 1.5% larger. In the measured cell, the relaxed fractional coordinates put every atom within 0.02 Å of its measured place."], "notes_on_the_results": {"notes": ["Relaxed Cs₂AgSbCl₆: space group Fm-3m, 10 atoms in the primitive cell, 30.78 Å³ per atom, 3.82 g/cm³", "Neighbours: Cs has 12 Cl at 3.79 Å [CsCl₁₂ cuboctahedron]. Ag has 6 Cl at 2.70 Å [AgCl₆ octahedron]. Sb has 6 Cl at 2.66 Å [SbCl₆ octahedron]. Cl has 1 Sb at 2.66 Å, 1 Ag at 2.70 Å (Sb–Cl–Ag 180°) and 4 Cs at 3.79 Å.", "Formation energy: −1.383 eV per atom, from bcc Cs (space group Im-3m), fcc Ag (space group Fm-3m), rhombohedral Sb (space group R-3m) and Cl₂ molecules.", "Magnetism: no moments survive from a start with parallel spins.", "Band gap (MS2): 1.52 eV, indirect, from X to L. The least direct gap is 2.55 eV, at a point near k = (0.78, 0.44, 0.22). Here k is in the reciprocal axes of the conventional cell."]}, "run_times": {"this_calculation": ["VASP, MS2 single point, 2 runs (10 atoms): 2.5 min (16 k-points, spin-polarised, light settings) and 4.7 min (4×4×4 k-mesh) on 4 vCPUs.", "The learned potential PET-OMat, finite-difference Hessian to precondition DFT's relaxation (10 atoms): 8 s on 4 vCPUs (Intel Xeon).", "VASP, MS2 relaxation (10 atoms, 16 k-points, 3 steps): 6.4 min on 4 vCPUs (Intel Xeon).", "VASP, MS2 single point with band energies (10 atoms, 3×3×3 k-mesh, bands at 34 k-points): 9.6 min on 4 vCPUs (Intel Xeon).", "Together these used 93 vCPU-minutes."]}}